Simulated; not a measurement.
{"formula": "Ba2PdZrO6", "space_group": "Fm-3m", "property": "spin–orbit splittings at the band edges", "method": {"name": "r²SCAN with spin–orbit coupling", "program": "dft", "known_error": "In our tests on 11 semiconductors with no atom heavier than tellurium, r²SCAN's split-off energies were typically 5% under the measured ones (in Carrier and Wei, arXiv:cond-mat/0403409), while its gaps are usually too narrow, and its spin splittings have had only one test against measurement (Sakano et al., arXiv:1205.3005)."}, "notes": ["The bands, and so the gap, were made self-consistent with spin–orbit coupling, with no atom moved.", "The crystal has an inversion, which with time reversal keeps every level twofold, so no band's spins are split.", "The remaining notes are on the crystal's structure and ground state.", "In our tests on compounds of Rh, Ir, Pd, Pt or Au with oxygen or a halogen, the gap in r²SCAN was typically 30 to 50% narrower than HSE06's, which may itself be too wide."], "values": {"r²SCAN_gap_without_the_coupling_eV": 1.46, "r²SCAN_gap_with_the_coupling_eV": 1.42, "valence_top_at": "X", "conduction_bottom_at": "X", "valence_spin_splitting_meV": 0, "valence_spin_splitting_coefficient_α_eV_Å": 0, "conduction_spin_splitting_meV": 0, "conduction_spin_splitting_coefficient_α_eV_Å": 0}, "structure": {"cell": {"a": 8.191}, "sites": [["Ba", "8c", 0.25, 0.25, 0.25], ["Pd", "4a", 0, 0, 0], ["Zr", "4b", 0.5, 0.5, 0.5], ["O", "24e", 0.2458, 0, 0]], "relaxed_in": "r²SCAN", "starting_structure": "a calculated one from the Alexandria database"}, "ground_state": {"method": "r²SCAN", "program": "dft", "energy_above_hull_meV_per_atom": 9, "magnetic_order": "none"}, "notes_on_the_results": {"notes": ["Without the coupling, neither edge is a threefold level that lies clear of the other bands, so no split-off energy is given."]}, "run_times": {"this_property": ["r²SCAN+SOC single point with band energies (10 atoms, 4×4×4 k-mesh, with a search for the band edges over many further k-points): 8 s on 16 vCPUs (AMD EPYC)."]}}